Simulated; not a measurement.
{"formula": "Rb3IrF7", "space_group": "Cm", "property": "magnetic ordering temperature, exchange couplings and magnons", "method": {"name": "r²SCAN fit to collinear orders' energies, with a classical Monte Carlo", "program": "The DFT code and UppASD 6.0.2", "known_error": "On insulators in our tests, it came within a quarter of the measured ordering temperature for 8 of 17, and was mostly too high."}, "notes": ["These values belong to the calculated collinear order, which may well not be the real one, and another order would have others.", "The couplings are from the energies of collinear orders, with the relaxed crystal held. 10 runs were made, in cells of up to 22 atoms. The k-meshes have 48 to 60 points.", "They are fitted to E = −Σ J e·e over pairs of unit vectors, so a positive J favours parallel spins. There are 5 couplings, out to 8.7 Å, which take in those of longer bonds. The fit has no separate term for one bond within that reach, at 8.07 Å, so its coupling is either missing or taken in by others. They have as many terms as there are energies, so nothing tests the fit.", "The Curie–Weiss temperature is much rougher than an ordering temperature, and can have the wrong sign where couplings compete.", "A coupling's neighbours are the number of such pairs that an atom of its first site has, on average.", "With the same couplings, quantum spins S would have mean-field and Curie–Weiss temperatures (S + 1)/S times as large as these classical ones.", "The values leave out spin–orbit coupling.", "The remaining notes are on the crystal's structure and ground state.", "With spin–orbit coupling a gap in r²SCAN is usually too narrow, so it needn't be nearer the real one than the gap without.", "The magnetic orders were compared without spin–orbit coupling, which is strong on Ir, and can change which is lowest.", "r²SCAN can choose the wrong magnetic order, or give one to a crystal that really has none."], "caution": "The crystal's structure or ground state is in some doubt; see the notes after the results.", "structure": {"cell": {"a": 7.493, "b": 8.074, "c": 7.185, "beta": 107.39}, "sites": [["Rb", "2a", 0, 0, 0], ["Rb", "4b", 0.1133, 0.2649, 0.5408], ["Ir", "2a", 0.5012, 0, 0.0467], ["F", "2a", 0.3929, 0, 0.2704], ["F", "2a", 0.6031, 0, 0.8222], ["F", "2a", 0.9103, 0, 0.6044], ["F", "4b", 0.1724, 0.33, 0.1803], ["F", "4b", 0.3293, 0.1676, 0.908]], "relaxed_in": "r²SCAN", "starting_structure": "a calculated one from the Alexandria database"}, "values": {"curie_temperature_K": 0.4, "mean_field_temperature_K": 0.72, "curie_weiss_temperature_K": 0.72, "model_keeps_the_order": true, "magnon_bandwidth_meV": 0.92, "spin_wave_stiffness_meV_Å2": 1.1, "exchange_stiffness_pJ_per_m": 0.0, "mean_spins_with_what_they_induce_μB": {"Ir": 1.0}, "chief_couplings": [{"pair": "Ir–Ir", "distance_Å": 5.51, "neighbours": 4, "J_meV": 0.05}, {"pair": "Ir–Ir", "distance_Å": 7.18, "neighbours": 2, "J_meV": 0.0}, {"pair": "Ir–Ir", "distance_Å": 7.49, "neighbours": 2, "J_meV": -0.02}, {"pair": "Ir–Ir", "distance_Å": 8.12, "neighbours": 4, "J_meV": 0.0}, {"pair": "Ir–Ir", "distance_Å": 8.69, "neighbours": 2, "J_meV": 0.0}]}, "ground_state": {"method": "r²SCAN", "program": "dft", "energy_above_hull_meV_per_atom": 51, "magnetic_order": "ferromagnetic", "kind_of_order_is_decided_in_this_method": false}, "notes_on_the_results": {"notes": ["All of one atom's couplings add up to: Ir +0.19 meV.", "In the model this order is stable against every small turn, so no spiral, canting or other order lies lower.", "The magnons are from linear spin-wave theory without anisotropy. Their stiffness is the geometric mean of three principal values that run from 0.45 to 3.8 meV Å².", "The remaining notes are on the crystal's structure and ground state.", "The crystal's relaxation moved far from the starting structure.", "The magnetic order is undecided, since the lowest states are too close to rank with confidence.", "Without a U, the gap in r²SCAN of a compound with moments on an open d shell can be several times too narrow.", "Spin–orbit coupling takes the ground state's largest spin moment from 0.51 to 0.31 μB."]}, "run_times": {"this_property": ["r²SCAN single point, 10 runs (22 atoms, spin-polarised): from 12 s (48 k-points) to 40 s (60 k-points) on 16 vCPUs, summing to 4.3 min.", "UppASD, classical Heisenberg Monte Carlo temperature scan with the model's ground state and spin waves (1 spin and 7 couplings per cell, supercells of some thousands of spins): 22 s on 16 vCPUs (AMD EPYC).", "Together these used 75 vCPU-minutes."]}}